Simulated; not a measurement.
{"property": "adsorption energy", "adsorbate": "SiMeCl3", "adsorbate_name": "trichloro(methyl)silane", "adsorbate_formula": "CH3Cl3Si", "surface": "Ir(111), with a quarter layer of O in fcc hollows (2×2)", "series": ["Adsorption of the methylchlorosilanes on Ir(111), with a quarter layer of O in fcc hollows (2×2), changing the number of Cl"], "definition": "The energy of the slab with one adsorbate, less those of the relaxed clean slab and the free adsorbate, so that a negative one means binding. It has no zero-point, thermal or spin–orbit term.", "method": "Plane-wave PAW DFT, with a dipole correction and Gaussian smearing of 0.2 eV, extrapolated to none. r²SCAN+rVV10 relaxed the slabs at a cutoff of 570 eV with a shifted 2×2 mesh, and their energies are single points with a shifted 3×3 mesh. rev-vdW-DF2 and vdW-DF2 each relaxed the lowest structure and its references again, with no search of its own (so a looser form may be lower in it) and with the slab scaled to its own lattice, at 510 eV (570 for vdW-DF2). The free adsorbate is in a box, at Γ with 0.01 eV of smearing. The DFT code's cutoffs are the middle of a smooth edge, and its single points have its search for lower electronic states. The slab's runs have no spin.", "slab": "The slab was cut from the bulk crystal, with 4 atomic layers. The lowest 2 are held at the bulk's places. Its cell has 64 Ir and 4 O, and one adsorbate on one side, which is 0.98 per nm².", "search": "The learned potential PET-MAD with D3 and another learned potential proposed poses from 240 starts and 48 further moves. DFT took a few steps in 13 trials, and went on to relax 6. The search was for the whole molecule, and didn't look for its reactions, whose products may lie much lower. Starts were put in contact, so a barrier may lie between the gas and a structure here.", "known_errors": "This sort of face wasn't checked against measurements. On others r²SCAN+rVV10 mostly bound small adsorbates too strongly, with mean errors of 23% for atoms, radicals and CO on bare metals, 31% for other molecules there and 41% on bare conducting compounds. Against the RPA on its own structures, on Cu, Ru, Mo and TiN, r²SCAN+rVV10 bound molecules more strongly by 0.42 eV on average (44%, in 38 cases), and atoms and radicals by 0.45 eV (12%, in 17). rev-vdW-DF2 did so by 21% and 13%. In 70 random cases, two searches that were at least as thorough as this one differed by over 0.05 eV in five (by up to 1.2 eV, or about 50%), and in a sixth only one of them found a minimum with the molecule whole. So a lower structure is missed in a few per cent or more. In 25 cases, 1.3 to 2 times the area moved the energy by 0.02 eV on average (1%), and 0.19 at most. On ten metallic faces two more held layers moved CO's and O's energies by 0.06 eV on average (2%), and by 0.13 at most. ", "adsorption_energy_eV": {"r²SCAN+rVV10": -0.77, "rev-vdW-DF2": -0.59, "vdW-DF2": -0.5}, "agreement": "The 3 functionals agree on the sign. They span 0.27 eV, or 35% of r²SCAN+rVV10's value.", "lower_product_from_another_start": {"about": "So in r²SCAN+rVV10 the whole adsorbate is at best metastable. The barrier to this wasn't calculated and may be high, and other products may lie lower.", "binding": "It is split into CH3Cl2Si (bonded to the surface's Ir and O) and Cl (bonded to the surface's Ir). Within the adsorbate 1 Si–Cl bond opened. Within the slab 2 Ir–O bonds opened.", "energy_from_the_same_zero_eV": {"r²SCAN+rVV10": -2.11, "rev-vdW-DF2": -1.81, "vdW-DF2": -1.22}}, "log10_of_the_desorption_rate_per_s": {"about": "Only an estimate, which takes the binding energy for the barrier. Its prefactor of 1e16 per second is assumed, and could be off by two or three powers of ten. Each 0.1 eV of error in the energy is about another, and r²SCAN+rVV10 mostly binds too strongly, so the true rate is probably higher, and may lie outside the range. A reaction may come first.", "150 °C": {"r²SCAN+rVV10": 7, "range_over_the_functionals": [7, 10]}, "300 °C": {"r²SCAN+rVV10": 9, "range_over_the_functionals": [9, 12]}}, "in_r²SCAN+rVV10": {"geometry": {"about": "A bond here is a distance within 0.4 Å of the sum of two covalent radii, or 0.3 Å with H.", "binding": "1 of its Cl is bonded to 1 Ir of the surface.", "bonds_to_the_surface": {"adsorbate Cl (which had bonds to 1 Si) to surface Ir": {"ang": [2.62], "bond_index_ICOBI": [0.17]}}, "height_of_its_lowest_Cl_over_the_outermost_O_ang": 1.4, "its_most_changed_bonds_free_and_adsorbed_ang": {"Si–Cl": [[2.039, 2.099], [2.04, 2.028], [2.04, 2.037]], "Si–C": [[1.838, 1.832]], "C–H": [[1.091, 1.092], [1.091, 1.092], [1.091, 1.09]]}, "largest_move_in_the_slab_but_for_H_ang": {"Ir": 0.06}, "shortest_distance_to_its_periodic_images_ang": 6.77}, "parts_of_the_energy_eV": {"straining_the_slab": 0.04, "straining_the_adsorbate": 0.06, "joining_the_two_in_those_shapes": -0.87}, "rVV10's_term_within_the_whole_eV": -0.5, "bader_charges_e": {"net_on_the_adsorbate's_atoms": 0.09, "at_its_closest_bonds_before_and_after": {"adsorbate Cl (which had bonds to 1 Si)": [-0.78, -0.7], "surface Ir": [-0.06, 0.01]}}, "dipole_of_the_free_adsorbate_debye": 1.95, "work_function_clean_and_covered_eV": [5.76, 5.11], "d_band_centre_of_the_clean_site_from_the_fermi_level_eV": {"Ir": -2.27}, "structure": {"about": "In Å, from the slab's nearest atom, with z along the outward normal.", "cell_ang": [[10.844, 0.0, 0.0], [-5.422, 9.391, 0.0], [0.0, 0.0, 29.0]], "adsorbate": ["Si 1.67 -0.74 2.80", "C 0.00 -1.50 2.81", "H -0.50 -1.33 1.86", "H -0.59 -1.05 3.61", "H 0.09 -2.57 3.00", "Cl 2.92 -1.71 1.41", "Cl 2.62 -1.08 4.57", "Cl 1.71 1.25 2.42"], "nearest_atoms_of_the_slab": ["O 0.00 0.00 0.00", "Ir 2.71 -1.56 -1.20", "Ir -0.02 -1.64 -1.20", "O 2.71 -4.69 0.01", "O 5.41 0.00 0.01", "Ir 4.13 -3.89 -1.19", "Ir 5.43 -1.63 -1.19", "Ir 1.41 0.83 -1.20", "Ir 1.28 -3.88 -1.19", "Ir 4.01 0.83 -1.19", "Ir -2.71 -1.56 -1.26", "Ir -1.42 0.82 -1.19"]}}, "as_the_other_functionals_relaxed_it": {"rev-vdW-DF2": {"lattice_longer_by_percent": 0.6, "bond_from_its_Cl_to_Ir_ang": 2.68}, "vdW-DF2": {"lattice_longer_by_percent": 4.0, "binding": "No atom of it is within bonding distance of the surface, and it has no ordinary hydrogen bond.", "distance_from_its_Cl_to_Ir_ang": 3.29}}, "orbital_levels_from_the_vacuum_eV": {"about": "An empty level within 1.2 eV of the vacuum is left out.", "r²SCAN+rVV10": {"free_adsorbate": {"highest_filled": -8.11}}}, "runs_below": "They are those on the slab with its adsorbate, and any that ran out of memory. The references' had like inputs, and are left out with their warnings. The first steps were stopped after six on purpose, which the DFT code can call a failure.", "run_times": ["relaxations with a learned potential, and not DFT (76 atoms): 33 s on one shared H100.", "search for poses with the learned potential PET-MAD-S 1.6.0 and D3 (76 atoms): 1,200 s on 16 vCPUs (AMD EPYC).", "r²SCAN+rVV10 first steps from several poses in the DFT code, 4 runs (76 atoms): 453 to 2,468 s each on 8 vCPUs (AMD EPYC, Intel Xeon).", "r²SCAN+rVV10 relaxation, 5 runs (76 atoms): 106 to 1,840 s each on 8 vCPUs (AMD EPYC, Intel Xeon).", "r²SCAN+rVV10 single point, 2 runs (76 atoms): 1,015 to 1,527 s each on 8 vCPUs (AMD EPYC, Intel Xeon).", "rev-vdW-DF2 relaxation, 2 runs (76 atoms): 878 to 1,191 s each on 8 vCPUs (Intel Xeon).", "rev-vdW-DF2 single point, 2 runs (76 atoms): 193 to 272 s each on 8 vCPUs (AMD EPYC, Intel Xeon).", "vdW-DF2 relaxation, 2 runs (76 atoms): 414 to 738 s each on 8 vCPUs (AMD EPYC).", "vdW-DF2 single point, 2 runs (76 atoms): 108 to 145 s each on 16 vCPUs (AMD EPYC, Intel Xeon)."]}